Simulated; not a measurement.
{"formula": "MnGeSe4", "space_group": "P2/m", "property": "one free layer's structure and bands, and the energy to peel it off the crystal", "method": {"name": "r²SCAN+rVV10", "program": "dft", "known_error": "Layers with moments or a Hubbard U are all but untested against measurement, and in our tests of r²SCAN+rVV10 on others its exfoliation energies lay within the wide scatter of measurements for three crystals and 35% under the one measurement for a fourth, and of gapless layers only graphene has been compared, whose work function it put 0.3 eV too low."}, "notes": ["The layer's values leave out spin–orbit coupling.", "The free layer keeps the order of spins that it has within the crystal, though the crystal as a whole is antiferromagnetic, and no other was tried.", "r²SCAN can give a metal moments that the real one lacks, so the layer's may be false, and so may the bands that it has with them.", "The shortest contact between the crystal's layers is Se–Se.", "The layer was relaxed with about 14 Å of vacuum between its images, keeping its symmetry, and wasn't tested for distortions or unstable vibrations. Its cell is converged to about 0.3% by its stress, with any steps made between relaxations in fixed cells.", "The space group and the ground state are the bulk crystal's, as are the sizes of the errors in the later notes, though their warnings about the method hold for the layer too.", "The remaining notes are on the crystal's structure and ground state.", "Without a U, r²SCAN+rVV10 can turn an insulating sulfide or selenide with moments into a metal, as r²SCAN did GaV₄S₈ in our tests, though most such metals had no gap in HSE06 either.", "r²SCAN+rVV10 can give a metal moments that are too large, or that the real one lacks, and can choose the wrong order."], "caution": "Some of these results are doubtful; see the notes after them.", "structure": {"free_layer": {"layer_group_in_its_standard_setting": "p2/m11", "cell": {"a": 3.518, "b": 6.229, "gamma": 90.0}, "columns": ["element", "x", "y", "height_Å", "moment_within_its_sphere_μB"], "atoms": [["Mn", 0.0, 0.0, 0.0, 3.12], ["Ge", 0.5, 0.5, 0.0, 0.02], ["Se", 0.0, 0.3214, -1.459, -0.03], ["Se", 0.5, 0.8386, -1.427, -0.12], ["Se", 0.5, 0.1614, 1.427, -0.12], ["Se", 0.0, 0.6786, 1.459, -0.03]], "relaxed_in": "r²SCAN+rVV10"}, "bulk_crystal": {"cell": {"a": 6.25, "b": 3.55, "c": 6.342, "beta": 109.43}, "sites": [["Mn", "1a", 0, 0, 0], ["Ge", "1e", 0.5, 0.5, 0], ["Se", "2m", 0.2406, 0, 0.758], ["Se", "2n", 0.2403, 0.5, 0.2369]], "relaxed_in": "r²SCAN+rVV10", "starting_structure": "a calculated one from the Alexandria database"}}, "values": {"exfoliation_energy_meV_per_Å2": 18.6, "exfoliation_energy_meV_per_atom": 69, "exfoliation_energy_from_a_better_stacking_meV_per_Å2": 20.2, "layer_band_gap_eV": 0.0, "layer_states_at_fermi_level_per_eV_per_atom": 0.18, "layer_work_function_eV": 5.75, "layer_magnetic_order": "ferromagnetic", "layer_net_moment_μB_per_formula_unit": 2.87, "layer_thickness_between_outermost_nuclei_Å": 2.92, "layer_strain_when_freed_percent": {"least": -0.9, "greatest": -0.3}, "layer_spacing_in_the_crystal_Å": 5.98, "shortest_contact_between_layers_Å": 3.63}, "ground_state": {"method": "r²SCAN+rVV10", "program": "dft", "energy_above_hull_meV_per_atom": 67, "magnetic_order": "antiferromagnetic"}, "notes_on_the_results": {"notes": ["By an estimate from runs of rigid layers, the crystal would gain 1.6 meV/Å² by sliding its layers to another stacking."]}, "run_times": {"this_property": ["r²SCAN+rVV10 single point, 11 runs (spin-polarised): from 16 s (6 atoms, 144 k-points, cell with vacuum) to 3.3 min (12 atoms, 864 k-points) on 16 vCPUs (AMD EPYC), summing to 22 min.", "r²SCAN+rVV10 relaxation in a fixed cell, 4 runs (6 atoms, 144 k-points, spin-polarised, cell with vacuum, 4 steps): 17 to 23 s each on 16 vCPUs (AMD EPYC), summing to 76 s.", "r²SCAN+rVV10 single point with band energies, 3 runs (6 atoms, 144 k-points, spin-polarised, cell with vacuum): from 15 s (bands at 20 k-points) to 27 s (bands at 182 k-points) on 16 vCPUs (AMD EPYC), summing to 68 s.", "Together these used 6.6 vCPU-hours."]}}